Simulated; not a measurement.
{"formula": "Ti2RuPd", "space_group": "P4/mmm", "property": "plasma frequency and Fermi velocity", "method": {"name": "r²SCAN", "program": "The DFT code and BoltzTraP2 26.3.1", "known_error": "In our tests on 28 metals, its plasma frequencies missed the measured ones by 13% in the median and were mostly too high, most of all in the magnets Fe and FeSn, at 1.7 and 2.6 times the measured."}, "notes": ["BoltzTraP2 interpolated the bands from 756 irreducible k-points. The sums over the Fermi surface are at 300 K, without spin–orbit coupling. The plasma frequency is Drude's, unscreened. All electrons are taken to have one mean free path λ, which isn't calculated. Correlations that make electrons heavier are left out."], "structure": {"cell": {"a": 4.382, "c": 3.121}, "sites": [["Ti", "2e", 0, 0.5, 0.5], ["Ru", "1a", 0, 0, 0], ["Pd", "1c", 0.5, 0.5, 0]], "relaxed_in": "r²SCAN", "starting_structure": "a calculated one from the Alexandria database"}, "values": {"plasma_frequency_eV": 5.17, "rms_fermi_velocity_1e5_m_per_s": 4.05, "resistivity_times_mean_free_path_1e-16_ohm_m2": 7.75, "lowest_plasma_frequency_eV": 5.02, "highest_plasma_frequency_eV": 5.25, "resistivity_times_mean_free_path_along_best_axis_1e-16_ohm_m2": 7.25, "resistivity_times_mean_free_path_along_worst_axis_1e-16_ohm_m2": 8.98}, "ground_state": {"method": "r²SCAN", "program": "dft", "energy_above_hull_meV_per_atom": 92, "magnetic_order": "none"}, "notes_on_the_results": {"notes": ["The plasma frequency is 5.25 eV in the ab plane and 5.02 along c, with a root mean square of 5.17. On their own k-mesh, these sums have 0.94 states per eV and atom at the Fermi level.", "The resistivity times λ is 7.25 × 10⁻¹⁶ Ω m² in the ab plane and 8.98 along c, with a harmonic mean of 7.75."]}, "run_times": {"this_property": ["r²SCAN single point with band energies, 5 runs (4 atoms, 784 k-points): from 10 s (bands at 135 k-points) to 17 s (bands at 756 k-points) on 4 vCPUs (Intel Xeon), summing to 65 s.", "BoltzTraP2, band interpolation and Boltzmann transport, 3 runs (4 atoms): from 4 s (7 bands, 135 irreducible k-points) to 8 s (9 bands, 756 irreducible k-points) on 4 vCPUs (AMD EPYC), summing to 17 s.", "Together these used 5.5 vCPU-minutes."]}}